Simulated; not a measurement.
{"formula": "Sb2Te3", "space_group": "R-3m", "property": "relaxed structure and ground state", "method": {"name": "r²SCAN", "program": "VASP 6.6.1", "in_general": "The crystal is relaxed with density functional theory in VASP, a plane-wave PAW code, using r²SCAN, a meta-GGA functional, with spin. DFT starts from a learned potential's guess (PET-MAD or PET-OMat) where that lies near the starting structure, and from the starting structure too where the guess goes far. A few collinear magnetic orders are tried wherever a moment survives, and the relaxation keeps the starting symmetry unless such an order lowers it. All this is at 0 K, for perfectly ordered crystals, without zero-point energy, spin–orbit coupling, a Hubbard U or long-range dispersion forces. VASP gives the energies, forces and stresses, and our own optimiser moves the atoms and the cell, with the stress corrected for the finite cutoff.", "caveats": ["Spin–orbit coupling, which is left out, may narrow or close this gap. In our tests on 257 tellurides, pooled over methods from PBE and r²SCAN to hybrids and G₀W₀, it took 0.2 eV off the gap in the median, and up to 0.6."]}, "values": {"volume_Å3_per_atom": 34.76, "density_g_per_cm3": 5.98, "formation_energy_eV_per_atom": -0.129, "cohesive_energy_eV_per_atom": 2.5, "band_gap_eV": 0.58, "least_direct_gap_eV": 0.58, "magnetic_order": "none"}, "structure": {"cell": {"a": 4.307, "c": 32.456}, "sites": [["Sb", "6c", 0, 0, 0.3947], ["Te", "3a", 0, 0, 0], ["Te", "6c", 0, 0, 0.2199]], "relaxed_in": "r²SCAN", "starting_structure": "a measured one from the Crystallography Open Database", "before_relaxation": {"space_group": "R-3m", "cell": {"a": 4.264, "c": 30.458}, "sites": [["Sb", "6c", 0, 0, 0.3988], ["Te", "3a", 0, 0, 0], ["Te", "6c", 0, 0, 0.2128]]}}, "measured": ["Measured at 302 K: a = 4.264 Å and c = 30.458 Å (Anderson and Krause, Acta Crystallographica B, 1974; COD 9007590). The relaxed volume is 8.7% larger. In the measured cell, the relaxed fractional coordinates put every atom within 0.22 Å of its measured place."], "notes_on_the_results": {"notes": ["Relaxed Sb₂Te₃: space group R-3m, 5 atoms in the primitive cell, 34.76 Å³ per atom, 5.98 g/cm³", "Neighbours: Sb has 6 Te (3 at 3.01 and 3 at 3.19 Å) [SbTe₆ octahedron, angles 85 to 92°]. Te1 has 6 Sb at 3.19 Å. Te2 has 3 Sb at 3.01 Å.", "The strongest bonds, judged by their lengths, form layers, and the shortest contact between those is Te–Te at 4.26 Å.", "DFT ends in this structure both from the starting structure and from a learned potential's guess.", "Formation energy: −0.129 eV per atom, from rhombohedral Sb (space group R-3m) and trigonal Te (space group P3_121).", "Cohesive energy: 2.50 eV per atom, from free atoms. The elements' own are Sb 2.53, Te 2.27. These all leave out spin–orbit coupling, which usually lowers a free atom's energy more than a bound one's, and so would probably lower the crystal's cohesive energy by up to about 0.16 eV per atom.", "Magnetism: no moments survive from a start with parallel spins.", "Band gap (r²SCAN): 0.58 eV, direct, at Γ. Spin–orbit coupling, which is left out, may narrow or close this gap. In our tests on 257 tellurides, pooled over methods from PBE and r²SCAN to hybrids and G₀W₀, it took 0.2 eV off the gap in the median, and up to 0.6."]}, "run_times": {"this_calculation": ["VASP, r²SCAN single point, 2 runs (5 atoms, 49 k-points, spin-polarised, light settings): 41 to 43 s each on 4 vCPUs (AMD EPYC).", "The learned potential PET-OMat, finite-difference Hessian to precondition DFT's relaxation, 6 runs (5 atoms): 6 to 10 s each on 4 vCPUs (AMD EPYC), summing to 47 s.", "VASP, r²SCAN relaxation, 6 runs (5 atoms): from 89 s (49 k-points, 3 steps) to 6.8 min (121 k-points, 6 steps) on 4 vCPUs (AMD EPYC), summing to 22 min.", "VASP, r²SCAN single point with band energies (5 atoms, 121 k-points, bands at 125 k-points): 5.1 min on 4 vCPUs (AMD EPYC).", "Together these used 2.0 vCPU-hours."]}}